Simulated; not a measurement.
{"material": "Two layers of MoSi₂N₄, parallel, at +4% biaxial strain", "series": ["Two layers of MoSi₂N₄, parallel: the biaxial strain changes"], "method": "Plane-wave PAW DFT in VASP, with static nuclei and a dipole correction, for a free-standing stack. It's relaxed in r²SCAN+rVV10 at 550 eV and 15×15 k-points, and again in each of rev-vdW-DF2, optB86b-vdW and LDA, on that method's own lattice. The lattice is the lone layer's, with the stated strain (positive is tensile). HSE06-D3(BJ) gives single points on the r²SCAN+rVV10 structures, at 450 eV and 6×6 k-points. Levels are generalised Kohn–Sham ones, on the mesh and the lines of symmetry, or for HSE06 on its mesh and at the main method's edges and valleys. Spin–orbit coupling is left out unless it's named, and starts with spin were tried in r²SCAN+rVV10. Each layer's type of structure is assumed, and it may never have been made in that form. The whole upper layer is shifted along the cell's long diagonal, and at each shift only its mean place in the plane is held. Each stacking keeps its symmetry, which in the hollows is threefold. Barriers and stresses are read from a Fourier series through those energies and slopes. Real bilayers switch by moving their walls, so the barrier gives no coercive field. The FFT grids are set by hand, so that compared runs share them, and VASP warns wherever one is under its accurate size.", "definitions": "In the eclipsed stacking the facing anions lie over each other, and the hollow ones are a third and two thirds of the cell's long diagonal from it. A stacking's letters are its planes' sites from the bottom, with capitals for the anions and a space between layers. Two layers are parallel if the sites run the same way from the first plane of each to its second. The binding energy is against the layers alone on the same lattice, per area of one interface, and a spacing is between the facing planes of atoms. The potential's step is the electrostatic potential in the vacuum above less that below, and so is positive where the dipole points up. An electron's vacuum level is that much higher below than above. The polarisation is the dipole per area, which is ε₀ times the step. The moved electrons are those that cross the middle of a gap as the layers are put together.", "known_errors": ["Against measurements, r²SCAN+rVV10's mean absolute error, as a share of their mean, is 16% for the steps of BN's and four dichalcogenides' parallel stacks of 2 to 6 layers (chiefly Wang et al., arXiv:2108.07659, and Cao et al., arXiv:2407.20303; 14 values, mostly too low; 18% in changes between like cases, with 13 of 16 the right way; mark met); 2.8% for a BN bilayer's steps up to 1.7 GPa (arXiv:2609.30491; 5 values, mostly too high; 13% in changes between like cases, with 10 of 10 the right way; mark met); 6% for the splittings at K between the layers of WSe₂ (2 values; 36% in changes between like cases, with 1 of 1 the right way; mark met); 7% for bilayers' shear modes (10 values, mostly too low; 29% in changes between like cases, with 4 of 4 the right way; mark met); 6% for their breathing modes (7 values, mostly too low; 48% in changes between like cases, with 5 of 5 the right way; mark met); 51% for a shear wall's width in WS₂ (Weston et al., arXiv:1911.12664, who don't define it; 1 value, too high; mark missed); 0.3% for hexagonal layers' lattice constants, against their bulk crystals' (11 values, mostly too high; 2.2% in changes between like cases, with 53 of 53 the right way; mark met); 1.6% for the distances between layers' middles, against their bulk crystals' (13 values, mostly too high; 3.4% in changes between like cases, with 67 of 67 the right way; mark met). The marks are our own, and were set beforehand.", "Barriers and binding energies weren't checked against measurements. In an early sample of these bilayers, the bridge's energy differs from the RPA's by 6% (40 cases, and 30% at worst) in r²SCAN+rVV10, and by 77% (40 cases, mostly above, and 124% at worst) in HSE06-D3(BJ). Neither the RPA nor HSE06-D3(BJ) has its own spacings, on which that energy depends steeply.", "The LDA has no long-range dispersion. Its binding energies in an early sample of bilayers differ from r²SCAN+rVV10's by 34% (144 cases, mostly below, and 50% at worst).", "In an early sample, Quantum ESPRESSO differs from VASP by 7% (47 cases, mostly below, and at worst −9.9 against +1.9 mV) in the step, and 11% (56 cases, mostly below, and 18% at worst) in the bridge's energy. Each such percentage is the sum of the differences' sizes over the sum of the values'. A later case can differ by more than the sample's worst.", "A Janus layer's own step differs between the codes through Quantum ESPRESSO's potentials, which were made for PBE. In one MoSSe layer its step is 11% under VASP's with PseudoDojo's and 5% over with SG15's, while harder potentials move VASP's by under 2%.", "Band edges and gaps weren't checked against measurements. These methods' gaps, HSE06's included, are usually under a free layer's quasiparticle gap."], "layers_from_the_bottom": [{"layer": "MoSi₂N₄", "structure": "of MoSi₂N₄'s type", "r²SCAN+rVV10": {"own_lattice_constant_A": 2.891, "strain_percent": 4.0, "size_of_its_own_step_V": 0.0}}], "symmetry": "The two hollow stackings are each other's mirror images, with the same energy and opposite dipoles. So only the first is listed, and the bridge and the eclipsed stacking have no vertical dipole.", "lattice_constant_A": {"r²SCAN+rVV10": 3.007, "rev-vdW-DF2": 3.02, "optB86b-vdW": 3.019, "LDA": 2.994}, "binding_energy_in_the_lower_hollow_meV_per_A2": {"r²SCAN+rVV10": 26.65, "LDA": 10.43}, "stackings": {"first hollow": {"sites": "AbBcBbA BcCaCcB", "spacing_A": {"r²SCAN+rVV10": 2.973, "rev-vdW-DF2": 2.969, "optB86b-vdW": 2.959, "LDA": 2.945}, "potential's_step_mV": {"r²SCAN+rVV10": 200.0, "rev-vdW-DF2": 211.5, "optB86b-vdW": 215.7, "LDA": 226.1, "HSE06-D3(BJ)": 194.9}, "upward_force_left_on_the_upper_layer_eV_per_A_per_cell": {"HSE06-D3(BJ)": -0.066}, "electrons_moved_up_1e12_per_cm2": {"r²SCAN+rVV10": [-4.17]}, "rise_of_the_mean_potential_at_the_atoms_between_the_layers_mV": {"r²SCAN+rVV10": 195.4, "rev-vdW-DF2": 207.3, "rev-vdW-DF2 with spin–orbit coupling": 207.3, "optB86b-vdW": 211.1, "LDA": 221.1, "HSE06": 190.6}, "shear_mode_of_rigid_layers_per_cm": {"r²SCAN+rVV10": 20.9, "rev-vdW-DF2": 20.2, "optB86b-vdW": 20.4, "LDA": 20.2}, "breathing_mode_of_rigid_layers_per_cm": {"r²SCAN+rVV10": 34.4, "rev-vdW-DF2": 33.1, "optB86b-vdW": 33.5, "LDA": 29.9}, "gap_eV": {"r²SCAN+rVV10": 0.887, "rev-vdW-DF2": 0.766, "rev-vdW-DF2 with spin–orbit coupling": 0.763, "optB86b-vdW": 0.761, "LDA": 0.694, "HSE06": 1.3}, "valence_and_conduction_edges_against_the_vacuum_above_eV": {"r²SCAN+rVV10": [-4.996, -4.109], "rev-vdW-DF2": [-5.107, -4.341], "rev-vdW-DF2 with spin–orbit coupling": [-5.109, -4.345], "optB86b-vdW": [-5.061, -4.3], "LDA": [-5.029, -4.335], "HSE06": [-5.389, -4.09]}, "their_places": {"r²SCAN+rVV10": ["Γ, with 97% and 3% on the layers from the bottom", "K, with 0% and 100% on the layers from the bottom"], "rev-vdW-DF2 with spin–orbit coupling": ["Γ, with 97% and 3% on the layers from the bottom", "K, with 0% and 100% on the layers from the bottom"], "HSE06": ["Γ, with 97% and 3% on the layers from the bottom", "K, with 0% and 100% on the layers from the bottom"]}}, "bridge": {"sites": "midway between the hollows", "energy_over_the_first_hollow_meV_per_cell": {"r²SCAN+rVV10": 17.11, "LDA": 15.01, "HSE06-D3(BJ)": 22.71}, "spacing_A": {"r²SCAN+rVV10": 3.072, "LDA": 3.074}, "upward_force_left_on_the_upper_layer_eV_per_A_per_cell": {"HSE06-D3(BJ)": -0.064}}, "eclipsed": {"sites": "AbBcBbA AbBcBbA", "energy_over_the_first_hollow_meV_per_cell": {"r²SCAN+rVV10": 80.33, "rev-vdW-DF2": 72.78, "optB86b-vdW": 75.11, "LDA": 57.53, "HSE06-D3(BJ)": 106.67}, "spacing_A": {"r²SCAN+rVV10": 3.568, "rev-vdW-DF2": 3.557, "optB86b-vdW": 3.54, "LDA": 3.709}, "upward_force_left_on_the_upper_layer_eV_per_A_per_cell": {"HSE06-D3(BJ)": -0.046}}}, "sliding_between_the_hollows": {"change_in_the_step_from_the_first_to_the_second_mV": {"r²SCAN+rVV10": -400.0, "rev-vdW-DF2": -423.0, "optB86b-vdW": -431.4, "LDA": -452.3, "HSE06-D3(BJ)": -389.8}, "half_the_change_in_polarisation_pC_per_m": {"r²SCAN+rVV10": 1.771, "rev-vdW-DF2": 1.873, "optB86b-vdW": 1.91, "LDA": 2.002, "HSE06-D3(BJ)": 1.726}, "methods_agree_on_that_change's_sign": "yes", "barrier_from_the_lower_hollow_meV_per_cell": {"r²SCAN+rVV10": 17.11, "LDA": 15.01}, "barrier_from_the_lower_hollow_meV_per_A2": {"r²SCAN+rVV10": 2.185, "LDA": 1.934}, "largest_shear_stress_out_of_the_lower_hollow_MPa": {"r²SCAN+rVV10": 632.0, "rev-vdW-DF2": 578.0, "optB86b-vdW": 594.0, "LDA": 565.0}}, "lone_wall_between_opposite_domains": {"model": "These are worked out from each method's sliding curve and the layer's stiffness, by the continuum Frenkel–Kontorova model of two flat sheets that share the strain, and not from a cell with a wall in it. A shear wall runs along the slip, and a tensile one across it. The width is the slip over its steepest gradient.", "layer's_C11_and_C12_N_per_m": {"r²SCAN+rVV10": [445.3, 95.9], "rev-vdW-DF2": [414.4, 89.1], "optB86b-vdW": [415.0, 89.9], "LDA": [434.7, 99.7]}, "shear_wall's_energy_eV_per_nm": {"r²SCAN+rVV10": 1.775, "rev-vdW-DF2": 1.65, "optB86b-vdW": 1.67, "LDA": 1.639}, "shear_wall's_width_nm": {"r²SCAN+rVV10": 6.13, "rev-vdW-DF2": 6.19, "optB86b-vdW": 6.11, "LDA": 6.35}, "tensile_wall's_energy_eV_per_nm": {"r²SCAN+rVV10": 2.834, "rev-vdW-DF2": 2.633, "optB86b-vdW": 2.668, "LDA": 2.64}, "tensile_wall's_width_nm": {"r²SCAN+rVV10": 9.79, "rev-vdW-DF2": 9.89, "optB86b-vdW": 9.77, "LDA": 10.24}}, "r²SCAN+rVV10_along_the_long_diagonal": {"shift_from_the_eclipsed_stacking_A": [0.0, 0.868, 1.736, 2.17, 2.604], "energy_meV_per_cell": [80.33, 49.39, 0.0, 9.53, 17.11], "spacing_A": [3.568, 3.282, 2.973, 3.023, 3.072], "potential's_step_mV": [0.0, 37.2, 200.0, 132.5, 0.0]}, "r²SCAN+rVV10_structure_in_the_first_hollow": {"cell_A": [[2.6037, -1.5033, 0.0], [2.6037, 1.5033, 0.0], [0.0, 0.0, 31.0]], "fractional_positions": {"N": "0.0000 0.0000 0.2321; 0.3333 0.3333 0.3029; 0.3333 0.3333 0.3814; 0.0000 0.0000 0.4520; 0.3333 0.3333 0.5479; 0.6667 0.6667 0.6186; 0.6667 0.6667 0.6971; 0.3333 0.3333 0.7679", "Si": "0.3333 0.3333 0.2467; 0.3333 0.3333 0.4375; 0.6667 0.6667 0.5625; 0.6667 0.6667 0.7533", "Mo": "0.6667 0.6667 0.3421; 0.0000 0.0000 0.6579"}}, "run_times": ["r²SCAN+rVV10 relaxation in VASP, 8 runs (7 to 14 atoms): 133 to 1,057 s each on 16 vCPUs (AMD EPYC, Intel Xeon).", "r²SCAN+rVV10 relaxation in VASP, 4 runs (14 atoms): 617 to 1,046 s each on 32 vCPUs (AMD EPYC).", "r²SCAN+rVV10 single point and bands in VASP (14 atoms): 374 s on 32 vCPUs (AMD EPYC).", "r²SCAN+rVV10 single points in VASP (14 atoms): 1,058 s on 16 vCPUs (Intel Xeon).", "rev-vdW-DF2 relaxation in VASP, 3 runs (7 atoms): 98 to 238 s each on 8 vCPUs (AMD EPYC, Intel Xeon).", "rev-vdW-DF2 relaxation in VASP, 7 runs (7 to 14 atoms): 198 to 906 s each on 16 vCPUs (AMD EPYC, Intel Xeon).", "rev-vdW-DF2 single point and bands in VASP (14 atoms): 164 s on 32 vCPUs (AMD EPYC).", "rev-vdW-DF2 single point and bands with spin–orbit coupling in VASP (14 atoms): 911 s on 32 vCPUs (Intel Xeon).", "rev-vdW-DF2 single points in VASP (14 atoms): 895 s on 16 vCPUs (AMD EPYC).", "optB86b-vdW relaxation in VASP, 3 runs (7 atoms): 77 to 247 s each on 8 vCPUs (AMD EPYC).", "optB86b-vdW relaxation in VASP, 7 runs (7 to 14 atoms): 238 to 1,313 s each on 16 vCPUs (AMD EPYC, Intel Xeon).", "optB86b-vdW single point and bands in VASP (14 atoms): 133 s on 32 vCPUs (AMD EPYC).", "optB86b-vdW single points in VASP (14 atoms): 902 s on 16 vCPUs (AMD EPYC).", "LDA relaxation in VASP, 3 runs (7 atoms): 42 to 139 s each on 8 vCPUs (AMD EPYC, Intel Xeon).", "LDA relaxation in VASP, 7 runs (7 to 14 atoms): 149 to 979 s each on 16 vCPUs (AMD EPYC).", "LDA single point and bands in VASP (14 atoms): 150 s on 32 vCPUs (AMD EPYC).", "LDA single points in VASP (14 atoms): 622 s on 16 vCPUs (Intel Xeon).", "HSE06-D3(BJ) single point in VASP, 3 runs (14 atoms): 728 to 1,327 s each on 32 vCPUs (AMD EPYC).", "r²SCAN+rVV10 single points with spin in VASP (14 atoms): 1,020 s on 16 vCPUs (AMD EPYC).", "r²SCAN+rVV10 single points of the layers, together and alone, in VASP (14 atoms): 507 s on 16 vCPUs (Intel Xeon)."]}